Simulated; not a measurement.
{"formula": "LaFeGa4", "space_group": "Cmcm", "property": "altermagnetism and spin splitting", "method": {"name": "r²SCAN", "program": "dft", "known_error": "Its classing of a given order agreed with a second analysis for all 137 antiferromagnets in our tests, so it is as sure as the calculated order and structure."}, "notes": ["In the calculated order, spins are opposed in half of the Fe–Fe pairs at 4.00 Å and in all at 4.25 Å. The real crystal's pattern can be another.", "The remaining notes are on the crystal's structure and ground state.", "r²SCAN puts the magnetic metals Cr, Fe and Co too low in energy beside many of their compounds, so one that has been made can seem unstable, most of all where that element is among its competing phases.", "r²SCAN can give a metal moments that are too large, or that the real one lacks, and can choose the wrong order."], "caution": "The crystal's structure or ground state is in some doubt; see the notes after the results.", "values": {"is_altermagnet": false, "largest_spin_moment_within_a_sphere_μB": 2.37}, "structure": {"cell": {"a": 4.253, "b": 16.188, "c": 6.555}, "sites": [["La", "4c", 0, 0.3877, 0.25], ["Fe", "4c", 0, 0.724, 0.25], ["Ga", "4a", 0, 0, 0], ["Ga", "4c", 0, 0.5771, 0.25], ["Ga", "8f", 0, 0.1869, 0.0551]], "relaxed_in": "r²SCAN", "starting_structure": "a calculated one from the Alexandria database"}, "ground_state": {"method": "r²SCAN", "program": "dft", "energy_above_hull_meV_per_atom": 116, "magnetic_order": "antiferromagnetic"}, "notes_on_the_results": {"notes": ["It isn't an altermagnet, since a translation takes one spin's atoms to the other's, which makes the two spins' bands the same at every k-point. None of the orders that were searched is one.", "The remaining notes are on the crystal's structure and ground state.", "In its magnetic order, a distortion strains the crystal by up to 1.0% and shifts atoms by up to 0.02 Å, which is averaged out in the structure that is given."]}}